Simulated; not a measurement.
{"formula": "CaAgSbTe3", "space_group": "P2_1/m", "property": "point defect", "of": {"defect": "F on Te's site", "site": ["Te", "2e", 0.5792, 0.25, 0.3379]}, "method": {"name": "r²SCAN+rVV10 supercell at one k-point, searched from several starting structures in PBEsol, corrected for its size, and set against HSE06's band edges", "program": "VASP 6.6.1, with our DFT code for the band edges and the permittivity, and pydefect 0.10.1 for the correction"}, "notes": ["Charges from +1 to −3 were calculated, in a supercell of 48 atoms whose images lie 11.6 Å apart. There, at one mean-value k-point, away from Γ, VASP relaxed 21 defect structures with PBEsol, and then, with r²SCAN+rVV10, the best at each charge that the defect held. A relaxation stops, often at its first step in the second functional, once it is predicted to gain under 4 meV more in the first or 8 meV in the second, and that gain is counted. One that runs out of steps may have up to 50 meV left. The size correction (after Kumagai and Oba) uses a static permittivity of 28 to 100 by axis. Of three sites it is on the one that is lowest at a charge of +1, by 0.11 and 0.23 eV in PBEsol. Its other charges were started only there, and on another site its levels may differ.", "Only the nearest neighbours are listed, so longer bonds may be left out.", "The remaining notes are on the crystal's structure and ground state.", "r²SCAN+rVV10 puts Cu's and Ag's filled d levels too high, so such a compound's gap is typically 0.6 to 1.1 eV too narrow, and can close.", "With spin–orbit coupling a gap in r²SCAN+rVV10 is usually too narrow, so it needn't be nearer the real one than the gap without."], "caution": "Some of these results are doubtful; see the notes after them.", "structure": {"cell": {"a": 8.771, "b": 4.334, "c": 9.632, "beta": 102}, "sites": [["Ag", "2e", 0.0758, 0.25, 0.0797], ["Ca", "2e", 0.1802, 0.25, 0.7575], ["Sb", "2e", 0.6698, 0.25, 0.6532], ["Te", "2e", 0.0972, 0.25, 0.3831], ["Te", "2e", 0.5792, 0.25, 0.3379], ["Te", "2e", 0.7372, 0.25, 0.9901]], "relaxed_in": "r²SCAN+rVV10", "starting_structure": "a calculated one from the Alexandria database"}, "values": {"host_band_gap_eV": 1.22, "stable_charges": [1, -1, -3], "transition_levels": [{"charges": "+1/-1", "above_valence_band_eV": 0.57, "below_conduction_band_eV": 0.65}, {"charges": "-1/-3", "above_valence_band_eV": 0.6, "below_conduction_band_eV": 0.61}], "formation_energy_with_fermi_level_at_valence_band_top_eV": {"+1": 1.05, "0": 1.82, "-1": 2.18, "-2": 3.36, "-3": 3.39}, "formation_energy_with_fermi_level_in_mid_gap_eV": 1.57, "growth_for_these_energies": {"favours_the_defect": "most", "chemical_potentials_from_elements_at_0_K_eV": {"F": -4.61, "Te": -0.2}, "in_equilibrium_with": ["the phases into which the crystal would decompose, in its place", "solid CaTe from the Materials Project", "solid Sb₂Te₃ from the Materials Project", "solid CaF₂ from the Materials Project", "solid Sb₈Te₉"]}, "capture_of_a_carrier": {"charge_before": 0, "captures": "hole", "zero_phonon_line_eV": 0.77, "relaxation_energy_eV": 0.52, "mean_phonon_energy_meV": 9, "huang_rhys_factor": 60.7, "classical_barrier_to_nonradiative_capture_eV": 0.03, "emission_peak_if_radiative_eV": null, "emission_width_at_300_K_eV": null}}, "ground_state": {"method": "r²SCAN+rVV10", "program": "our DFT code", "energy_above_hull_meV_per_atom": 73, "magnetic_order": "none"}, "notes_on_the_results": {"notes": ["Aligned by the mean electrostatic potential, HSE06's valence-band top lies 0.26 eV below r²SCAN+rVV10's, and its conduction-band bottom 0.06 eV above r²SCAN+rVV10's, whose gap is 0.90 eV with the supercell's settings. These values leave out spin–orbit coupling, which narrows the ground state's gap by 0.22 eV. Unless it is said below, a deep level stays put while those edges move, so its depth changes by that edge's shift.", "The level (+1/−1) takes more than one electron at once (negative U), and there the charge 0 lies 0.20 eV higher. The level (−1/−3) takes more than one electron at once (negative U), and there the charge −2 lies 0.57 eV higher.", "At a charge of +1, it has 2 Ca at 2.19 Å, where Te had 3 Sb at 2.97 to 3.09 Å and 2 Ca at 3.29 Å (of which 3 Sb are now 3.41 to 3.98 Å away), and lies 1.0 Å off the site. At a charge of −1, it has 2 Ca at 2.19 Å, where Te had 3 Sb at 2.97 to 3.09 Å and 2 Ca at 3.29 Å (of which 3 Sb are now 3.63 to 3.76 Å away), and lies 1.3 Å off the site. At a charge of −3, it has 2 Ca at 2.28 Å and 1 Sb at 2.32 Å, where Te had 3 Sb at 2.97 to 3.09 Å and 2 Ca at 3.29 Å (of which 2 Sb are now 3.84 to 3.88 Å away), and lies 1.3 Å off the site, and one Sb atom has moved 1.6 Å towards the defect's site.", "These energies put the crystal 73 meV per atom above its competing phases of other formulas, so it is taken as level with them, which narrows the chemical potentials' range or fixes them.", "At a charge of 0 the defect can capture a hole from the valence-band top, which frees 0.77 eV. The atoms then move, by 5.6 amu^½ Å in mass-weighted distance, and give 0.52 eV to phonons, so the emission peaks at 0.24 eV. Of that relaxation, 0.06 eV is the correction for the cell's size, mostly for the ions' polarisation beyond it. The motion and its forces are only those within the cell. By the forces that set off that motion, the phonons' mean energy is 9 meV, and so the Huang–Rhys factor is 61. That makes the band 0.16 eV wide at half its height in the cold, and 0.39 eV at 300 K. The two states' parabolas cross 0.03 eV up, which is the classical barrier to capture without light. Any error in HSE06's gap passes into these energies. This capture is at the level (+1/0), 0.77 eV above the valence-band top and 0.45 eV below the conduction-band bottom. That isn't among the levels above, since the state at a charge of 0 misses being stable by 0.20 eV where it comes nearest. In that state, with one unpaired electron and 63% of the atoms' spin on one Sb and one Te, it has 2 Ca at 2.19 Å, where Te had 3 Sb at 2.97 to 3.09 Å and 2 Ca at 3.29 Å (of which 3 Sb are now 3.43 to 3.95 Å away), and lies 1.2 Å off the site. Stiff modes rule the phonons' mean energy, so the Huang–Rhys factor is a lower bound. By these energies so much of what the capture frees goes to phonons that it would hardly give light, so its peak and width are only for information. In our tests in GaN, this method's emission peaks were 0.15 to 0.9 eV too low.", "F₂ is taken as no richer than at 1000 K and 1 bar, and all else is at 0 K. With the Fermi level less than 0.09 eV below the conduction-band bottom its energy is below zero, so it would form until it had pushed the Fermi level back. No growth is in equilibrium with so unstable a crystal. Its own atoms' chemical potentials are on average 0.07 eV higher than those that are used, and one element's may be many times that, which would shift the formation energies, but not the levels."], "on_the_method": {"known_error": "Twenty donors' levels were 0.15 eV from measured ones on average, but the seven deeper than 0.1 eV were 0.4 off and the worst 1.4; formation energies were 0.5 eV off for Schottky and Frenkel pairs, nearly all in halides, and a like calculation of neutral oxygen vacancies was 0.8 eV off."}}, "run_times": {"this_property": ["Our DFT code, r²SCAN single point, 2 runs (12 atoms): 12 s (30 k-points) and 23 s (120 k-points) on 4 vCPUs (AMD EPYC).", "Our DFT code, r²SCAN single point with band energies (12 atoms, 72 k-points, bands at 92 k-points): 21 s on 16 vCPUs (AMD EPYC).", "Our DFT code, r²SCAN single point with band energies, 3 runs (12 atoms): from 26 s (72 k-points, bands at 21 k-points) to 33 s (70 k-points, bands at 4 k-points) on 4 vCPUs, summing to 88 s.", "Our DFT code, HSE06 single point with band energies (12 atoms, 48 k-points, bands at 4 k-points): 3.1 min on 16 vCPUs (AMD EPYC).", "Our DFT code, HSE06 single point (12 atoms, 48 k-points): 1.9 min on 16 vCPUs (AMD EPYC).", "Our DFT code, r²SCAN DFPT Γ-point phonons, permittivity and Born charges with their ground state (12 atoms, 72 k-points, 216-point k-mesh for the density and further k-points of its own for the field's response): 8.4 min on 16 vCPUs (Intel Xeon).", "pydefect, finite-size charge corrections, 24 runs: 2 to 3 s each on 4 vCPUs, summing to 55 s.", "Its runs, timed or not, include those on the perfect crystal, and any on an element, but not those behind its hull of competing phases."]}}